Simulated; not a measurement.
{"formula": "Sr5Ga2Sn", "space_group": "I4/mcm", "property": "Bader charges", "method": {"name": "r²SCAN, with Bader's analysis of the density", "program": "our DFT code", "known_error": "In our tests on over 100 crystals, our DFT code's and VASP's mean charges of an element differed by 0.01 e in the median, and by about 0.3 e at most, in perchlorates, where our DFT code's match a calculation with all the electrons."}, "notes": ["Sites are numbered by element in the order of the structure's list, and are given only where an element's atoms differ by 0.05 e or more.", "A Bader charge is not an oxidation state: in a salt it's usually smaller, and in an alloy it also counts how the atoms share the space.", "Our own script averages the atoms' charges, and gives any maximum of the density on a bond between two like atoms of a non-metal or metalloid to those atoms.", "Electrons between the atoms, as in an electride, count as an atom's unless the density has a maximum there.", "The values leave out spin–orbit coupling."], "caution": "The crystal's structure or ground state is in some doubt; see the notes after the results.", "values": {"mean_charges_e": {"Sr": 1.24, "Ga": -1.74, "Sn": -2.71}, "charges_of_unlike_sites_e": {"Sr1": 1.19, "Sr2": 1.25}, "mean_basin_volumes_Å3": {"Sr": 25.0, "Ga": 44.4, "Sn": 73.2}}, "structure": {"cell": {"a": 8.441, "c": 16.102}, "sites": [["Sr", "4c", 0, 0, 0], ["Sr", "16l", 0.1796, 0.6796, 0.1405], ["Ga", "8h", 0.3958, 0.8958, 0], ["Sn", "4a", 0, 0, 0.25]], "relaxed_in": "r²SCAN", "starting_structure": "a calculated one from the Alexandria database"}, "ground_state": {"method": "r²SCAN", "program": "our DFT code", "energy_above_hull_meV_per_atom": 8, "magnetic_order": "ferromagnetic", "kind_of_order_is_decided_in_this_method": false}, "notes_on_the_results": {"notes": ["The remaining notes are on the crystal's structure and ground state.", "The magnetic order is undecided, since the lowest states are too close to rank with confidence. DFT often gives a metal weak moments that the real one lacks, so this one's may not be real."]}, "run_times": {"this_property": ["Our DFT code, r²SCAN single point with Bader charges (16 atoms, 147 k-points, spin-polarised): 95 s on 16 vCPUs (Intel Xeon)."]}}